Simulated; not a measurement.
{"formula": "Ba2Zn3Al4Si", "space_group": "P-4m2", "property": "electric field gradients and quadrupole couplings", "method": {"name": "r²SCAN", "program": "dft", "known_error": "In our tests on 74 crystals, 83 quadrupole couplings of various elements lay typically 10% from the measured ones, and within 25% four times in five, though small ones can be far off."}, "notes": ["The gradients are for atoms at rest. Vzz is the tensor's principal value of largest size. A coupling is the size of eQVzz/h, for the isotope's tabulated quadrupole moment Q (Stone, IAEA, INDC(NDS)-0833, 2021). A site's number counts its element's sites in the structure's order."], "caution": "Some of these results are doubtful; see the notes after them.", "values": {"sites": {"Ba": {"Vzz_1e21_V_per_m2": -4.1, "asymmetry": 0.45, "isotope": "137Ba", "quadrupole_coupling_size_MHz": 23.4, "highest_NQR_line_MHz": 12.1}, "Zn1": {"Vzz_1e21_V_per_m2": -6.32, "asymmetry": 0.0, "isotope": "67Zn", "quadrupole_coupling_size_MHz": 18.7, "highest_NQR_line_MHz": 5.6}, "Zn2": {"Vzz_1e21_V_per_m2": null}, "Al1": {"Vzz_1e21_V_per_m2": -1.85, "asymmetry": 0.0, "Vzz_axis": "along c", "isotope": "27Al", "quadrupole_coupling_size_MHz": 6.58, "highest_NQR_line_MHz": 1.97}, "Al2": {"Vzz_1e21_V_per_m2": -1.76, "asymmetry": 0.0, "Vzz_axis": "along c", "isotope": "27Al", "quadrupole_coupling_size_MHz": 6.24, "highest_NQR_line_MHz": 1.87}, "Al3": {"Vzz_1e21_V_per_m2": 0.75, "asymmetry": 0.11, "Vzz_axis": "at right angles to c", "isotope": "27Al", "quadrupole_coupling_size_MHz": 2.66, "highest_NQR_line_MHz": 0.796}, "Si": {"Vzz_1e21_V_per_m2": -3.08, "asymmetry": 0.0}}}, "structure": {"cell": {"a": 4.457, "c": 11.121}, "sites": [["Ba", "2g", 0, 0.5, 0.2437], ["Zn", "1a", 0, 0, 0], ["Zn", "2g", 0, 0.5, 0.6314], ["Al", "1c", 0.5, 0.5, 0.5], ["Al", "1d", 0, 0, 0.5], ["Al", "2g", 0, 0.5, 0.8753], ["Si", "1b", 0.5, 0.5, 0]], "relaxed_in": "r²SCAN", "starting_structure": "a calculated one from the Alexandria database"}, "ground_state": {"method": "r²SCAN", "program": "dft", "energy_above_hull_meV_per_atom": 46, "magnetic_order": "none"}, "notes_on_the_results": {"notes": ["In 10²¹ V/m², Vzz comes out as +0.28 (asymmetry 0.85) at Zn2. That isn't given as a value, since it changes much with the k-points.", "By Löwdin's projections, Al1's p orbital along the axis of Vzz holds 0.98 electrons, and the two across it 0.78 each on average; Al2's p orbital along the axis of Vzz holds 0.96 electrons, and the two across it 0.78 each on average; Al3's p orbital along the axis of Vzz holds 0.66 electrons, and the two across it 0.88 each on average. These counts move charge from anions to cations, so they compare only between sites with like neighbours, and to about 0.03 electron. In our tests such counts followed large changes of a gradient, but not always those of about 10%.", "At Ba, Zn1 and Si, a coarser mesh of k-points may change the gradient by up to a quarter, or by 0.04 × 10²¹ V/m² where it is small.", "Where the asymmetry is near 1, Vzz's sign and axis say little."]}, "run_times": {"this_property": ["r²SCAN single point with electric field gradients (10 atoms, 1,690 k-points): 18 s on 16 vCPUs (AMD EPYC).", "r²SCAN single point with electric field gradients (10 atoms, 784 k-points): 31 s on 4 vCPUs (AMD EPYC).", "r²SCAN single point (10 atoms, 384 k-points): 23 s on 4 vCPUs (AMD EPYC).", "Together these used 8.4 vCPU-minutes."]}}